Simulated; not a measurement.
{"formula": "GaF3", "space_group": "R-3c", "property": "relaxed structure and ground state", "method": {"name": "AM05", "program": "VASP 6.6.1", "in_general": "The crystal is relaxed with density functional theory in VASP, a plane-wave PAW code, using AM05, a GGA functional, with spin. DFT starts from a learned potential's guess (PET-MAD or PET-OMat) where that lies near the starting structure, and from the starting structure too where the guess goes far. A few collinear magnetic orders are tried wherever a moment survives, and the relaxation keeps the starting symmetry unless such an order lowers it. All this is at 0 K, for perfectly ordered crystals, without zero-point energy, spin–orbit coupling, a Hubbard U or long-range dispersion forces. VASP gives the energies, forces and stresses, and our own optimiser moves the atoms and the cell, with the stress corrected for the finite cutoff."}, "structure": {"cell": {"a": 5.094, "c": 13.127}, "sites": [["Ga", "6b", 0, 0, 0], ["F", "18e", 0.3992, 0, 0.25]], "relaxed_in": "AM05", "starting_structure": "a measured one from the Crystallography Open Database", "before_relaxation": {"space_group": "R-3c", "cell": {"a": 5.012, "c": 12.99}, "sites": [["Ga", "6b", 0, 0, 0], ["F", "18e", 0.3924, 0, 0.25]]}}, "values": {"volume_Å3_per_atom": 12.29, "density_g_per_cm3": 4.28, "band_gap_eV": 4.89, "least_direct_gap_eV": 4.89, "magnetic_order": "none"}, "measured": ["Measured at an unlisted temperature: a = 5.012 Å and c = 12.990 Å (Zeitschrift für Kristallographie - New Crystal Structures 216, 18, 2001; COD 8100893). The relaxed volume is 4.4% larger. In the measured cell, the relaxed fractional coordinates put every atom within 0.04 Å of its measured place."], "notes_on_the_results": {"notes": ["Relaxed GaF₃: space group R-3c, 8 atoms in the primitive cell, 12.29 Å³ per atom, 4.28 g/cm³", "Neighbours: Ga has 6 F at 1.90 Å [GaF₆ octahedron]. F has 2 Ga at 1.90 Å (149° apart). The shortest Ga–Ga distance is 3.67 Å.", "Elemental F couldn't be calculated in AM05, so there is no formation energy.", "Magnetism: no moments survive from a start with parallel spins.", "Band gap (AM05): 4.89 eV, direct, at Γ."]}, "run_times": {"this_calculation": ["VASP, AM05 single point, 2 runs (8 atoms): 17 s (4×4×4 k-mesh, spin-polarised, light settings) and 22 s (6×6×6 k-mesh) on 16 vCPUs.", "The learned potential PET-OMat, finite-difference Hessian to precondition DFT's relaxation (8 atoms): 11 s on 4 vCPUs (AMD EPYC).", "VASP, AM05 relaxation (8 atoms, 4×4×4 k-mesh, 6 steps): 1.8 min on 16 vCPUs (AMD EPYC).", "VASP, AM05 single point with band energies (8 atoms, 98 k-points, bands at 68 k-points): 36 s on 16 vCPUs (AMD EPYC).", "Together these used 50 vCPU-minutes."]}}